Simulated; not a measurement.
{"formula": "Sr2Ni2ZrS5", "space_group": "C2/m", "property": "orbital make-up of the electronic states", "method": {"name": "r²SCAN, with Löwdin's projections of the states", "program": "our DFT code", "known_error": "In our tests on 61 crystals, our DFT code and VASP agreed within 0.05 eV on a centre and 1 point on a share nine times in ten, but another choice of orbitals often changes a share by 10 to 60% of itself, and typically moves a centre by 0.1 eV, or by 0.3 for an early metal's d and 0.7 for a metal's p."}, "notes": ["Our DFT code projects the states on free atoms' orbitals, made orthogonal by Löwdin's method, and our own script averages over energy, so counts and shares are approximate.", "A shell's centre is the mean energy of the middle 80% of its filled states, over all its element's atoms, and its marks are the means around their 10% and 90% points. Its count includes its share of the bonds, so a formally empty shell has one too.", "Energies are from the Fermi level, and states are counted down to −12 eV, or −17 for Zr 4d and S 3p. A shell may have gaps between its marks, so its centre is a mean and needn't be a level. Weight in a distant band can pull a mark far out, and the centre too.", "Densities of states are of both spins, and are converged to about 5%, except beside narrow peaks and in dips. Those at the Fermi level are averaged over about 0.1 eV, so beside a steep edge they take in its tail.", "The rest of the states lies in shells that aren't named, such as most elements' outer s, or in no orbital, as between the atoms. Most metals' empty p shells aren't projected on, so their neighbours' counts and shares take in part of that weight.", "The empty d shell of Sr is projected on for the shares, and not for the counts.", "The d shell of Sr is wide enough to take in part of the neighbours' states, so its weight at the Fermi level can be too high.", "The remaining notes are on the crystal's structure and ground state.", "Without a U, r²SCAN can turn an insulating sulfide or selenide with moments into a metal, as r²SCAN did GaV₄S₈ in our tests, though most such metals had no gap in HSE06 either.", "r²SCAN can give a metal moments that are too large, or that the real one lacks, and can choose the wrong order."], "caution": "The crystal's structure or ground state is in some doubt; see the notes after the results.", "structure": {"cell": {"a": 13.049, "b": 3.845, "c": 8.736, "beta": 114.27}, "sites": [["Sr", "4i", 0.1762, 0, 0.6956], ["Ni", "4i", 0.448, 0, 0.7198], ["Zr", "2a", 0, 0, 0], ["S", "2d", 0, 0.5, 0.5], ["S", "4i", 0.1497, 0, 0.3096], ["S", "4i", 0.3838, 0, 0.0623]], "relaxed_in": "r²SCAN", "starting_structure": "a calculated one, made by putting other elements into a structure from the Materials Project or the Crystallography Open Database and relaxing it with the learned potential PET-OMat"}, "values": {"filled_shells": {"Ni 3d": {"electrons_per_atom": 8.7, "centre_eV": -2.02, "lower_mark_eV": -4.4, "upper_mark_eV": -0.6}, "Zr 4d": {"electrons_per_atom": 2.9, "centre_eV": null, "lower_mark_eV": null, "upper_mark_eV": -0.8}, "S 3p": {"electrons_per_atom": 5.0, "centre_eV": -3.91, "lower_mark_eV": -5.5, "upper_mark_eV": -1.4}}, "states_at_the_fermi_level_per_eV_per_atom": 0.35, "mean_states_per_eV_per_atom_in_ranges_from_the_fermi_level": {"−1.5 to 0 eV": 0.74, "−0.3 to 0 eV": 0.35, "0 to 0.3 eV": 0.34, "0 to 1.5 eV": 0.25}, "shares_at_the_fermi_level_percent": {"Ni 3d": 55, "S 3p": 25, "Zr 4d": 14, "Sr 4d": 3, "the rest": 4}, "states_at_the_fermi_level_per_eV_per_atom_of_its_element": {"Sr 4d": 0.046, "Ni 3d": 0.95, "Zr 4d": 0.47, "S 3p": 0.17}}, "ground_state": {"method": "r²SCAN", "program": "our DFT code", "energy_above_hull_meV_per_atom": 48, "magnetic_order": "antiferromagnetic"}, "notes_on_the_results": {"notes": ["Part of Zr 4d lies far down, among the s bands, which pull its lower mark down to −10.1 eV, and can pull its centre too, which comes out at −3.89 eV, so neither is given as a value.", "Within 1.5 eV of the Fermi level the density of states, per eV and atom and averaged over about 0.1 eV, is highest (1.39) at −1.30 eV. It stays above half of that from −2.03 to −1.12 eV, which reaches beyond those 1.5 eV. Within 1.5 eV of the Fermi level it is lowest (0.087) at +0.75 eV.", "The remaining notes are on the crystal's structure and ground state.", "Against the structure on which the magnetic orders were first compared, the lowest one's relaxation strains the crystal by up to 1.4% and shifts atoms by up to 0.04 Å."]}, "run_times": {"this_property": ["Our DFT code, r²SCAN single point with density of states, 2 runs (20 atoms, 10×10×10 k-mesh, 18×18×18 k-mesh for the density of states, spin-polarised): 11 to 12 min each on 16 vCPUs (AMD EPYC).", "Of these, the runs added for the analysis of the shells (methods run: r²SCAN) used 3.3 vCPU-hours.", "Of these, the runs added for the analysis of the Fermi level (methods run: r²SCAN) used 2.9 vCPU-hours.", "A calculation may also rest on runs that weren't added for it."]}}